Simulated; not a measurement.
{"formula": "BaSrCu2O4", "space_group": "P4/mmm", "property": "band gap", "method": {"name": "HSE06, without phonons or spin–orbit coupling", "program": "dft", "known_error": "In our tests on nine magnetic oxides of copper, HSE06's gap was always wider than the measured one, by 1.4 eV on average."}, "notes": ["Whether the gap is direct is judged in the zone of the magnetic cell, which is twice as large as the crystal's primitive cell and folds its bands.", "The remaining notes are on the crystal's structure and ground state.", "r²SCAN can choose the wrong magnetic order, or give one to a crystal that really has none."], "structure": {"cell": {"a": 3.938, "c": 7.266}, "sites": [["Ba", "1a", 0, 0, 0], ["Sr", "1b", 0, 0, 0.5], ["Cu", "2h", 0.5, 0.5, 0.2695], ["O", "4i", 0, 0.5, 0.2662]], "relaxed_in": "r²SCAN", "starting_structure": "a calculated one from the Materials Project"}, "values": {"band_gap_eV": 1.93, "gap_type": "indirect", "least_direct_gap_eV": 2.26, "sizes_of_the_largest_moments_within_atomic_spheres_μB": {"Cu": 0.64}}, "ground_state": {"method": "r²SCAN", "program": "dft", "energy_above_hull_meV_per_atom": 36, "band_gap_eV": 0.05, "magnetic_order": "antiferromagnetic"}, "run_times": {"this_property": ["HSE06 single point (16 atoms, 32 k-points, spin-polarised): 21 s on 16 vCPUs (AMD EPYC).", "HSE06 single point with band energies (16 atoms, 32 k-points, bands at 3 k-points, spin-polarised): 29 s on 16 vCPUs (AMD EPYC).", "Together these used 13 vCPU-minutes."]}}